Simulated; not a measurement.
{"formula": "MgTi4(PO4)6", "space_group": "R-3", "property": "Seebeck coefficient against doping and temperature", "of": {"carriers": "holes"}, "method": {"name": "Boltzmann equation at a constant relaxation time, on r²SCAN's bands with spin–orbit coupling", "program": "The DFT code and BoltzTraP2 26.3.1", "known_error": "In our only tests with gaps over 1 eV in r²SCAN, on three oxides and TiCoSb, whose gaps reach 2.2 eV, it fell short of all 14 measured coefficients, typically by a third."}, "notes": ["BoltzTraP2 interpolated the bands from 47 k-points that symmetry leaves distinct, and misses further points near the edges by about 1 meV.", "Each mass is that of one parabolic band with as many holes and the same conductivity or Seebeck coefficient.", "While one sign of carrier conducts, the coefficient depends on how the relaxation time changes with energy, and not on its length. The second set of values has scattering in proportion to the density of states, which in doped crystals missed measurements by more, nearly always falling short, and sometimes had the wrong sign.", "The highest power factor is sought among the dopings of 10¹⁷ to 10²¹ per cm³ that give the coefficient the carriers' own sign, and leave the Fermi level within 0.5 eV of the gap.", "Doping only moves the Fermi level in the static crystal's bands, which is crude at 10²¹ per cm³. Phonon drag and polarons are left out, and whether the crystal can be so doped or so heated isn't calculated.", "The remaining notes are on the crystal's structure and ground state.", "In a wide-gap oxide of Ti, V, Nb, Ta, Mo or W, the gap in r²SCAN is typically 0 to 15% below the measured edge of absorption, by our tests."], "caution": "Some of these results are doubtful; see the notes after them.", "structure": {"cell": {"a": 8.577, "c": 20.561}, "sites": [["Mg", "3a", 0, 0, 0], ["Ti", "6c", 0, 0, 0.146], ["Ti", "6c", 0, 0, 0.3687], ["P", "18f", 0.008, 0.2925, 0.7461], ["O", "18f", 0.0124, 0.1922, 0.8081], ["O", "18f", 0.0091, 0.1904, 0.6865], ["O", "18f", 0.0218, 0.1964, 0.4191], ["O", "18f", 0.0276, 0.8433, 0.9241]], "relaxed_in": "r²SCAN", "starting_structure": "a calculated one from the Materials Project"}, "values": {"net_doping_per_cm3": [1e+18, 1e+19, 1e+20, 1e+21], "seebeck_coefficient_microvolt_per_K": {"300 K": [621, 423, 228, 52], "600 K": [685, 487, 289, 96], "900 K": [726, 528, 330, 136]}, "seebeck_coefficient_with_scattering_by_density_of_states_microvolt_per_K": {"300 K": [579, 382, 196, 32], "600 K": [655, 456, 260, 64], "900 K": [696, 497, 299, 100]}, "seebeck_coefficient_by_axis_microvolt_per_K": {"a": {"300 K": [623, 425, 230, 52], "600 K": [686, 487, 289, 94], "900 K": [725, 527, 328, 133]}, "c": {"300 K": [570, 372, 176, 45], "600 K": [674, 477, 284, 155], "900 K": [779, 581, 387, 225]}}, "conductivity_over_relaxation_time_1e18_per_ohm_m_s": {"300 K": [0.013, 0.13, 1.3, 11], "600 K": [0.01, 0.1, 1.0, 7.6], "900 K": [0.0068, 0.068, 0.66, 5.2]}, "conductivity_over_relaxation_time_by_axis_1e18_per_ohm_m_s": {"a": {"300 K": [0.019, 0.19, 1.8, 16], "600 K": [0.015, 0.15, 1.5, 11], "900 K": [0.0099, 0.099, 0.97, 7.6]}, "c": {"300 K": [0.0014, 0.014, 0.12, 0.5], "600 K": [0.00081, 0.0081, 0.076, 0.53], "900 K": [0.0006, 0.006, 0.059, 0.5]}}, "fermi_level_below_the_valence_band_top_eV": {"300 K": [-0.12, -0.06, 0.0, 0.12], "600 K": [-0.31, -0.19, -0.06, 0.09], "900 K": [-0.52, -0.34, -0.16, 0.04]}, "conductivity_mass_in_electron_masses": {"300 K": [2.2, 2.2, 2.2, 2.7], "600 K": [2.8, 2.8, 2.8, 3.7], "900 K": [4.1, 4.1, 4.2, 5.4]}, "seebeck_mass_in_electron_masses": {"300 K": [2.7, 2.7, 2.6, 1.8], "600 K": [2.2, 2.2, 2.2, 1.7], "900 K": [2.0, 2.0, 2.0, 1.8]}, "highest_power_factor_over_relaxation_time_1e10_W_per_m_K2_s": {"300 K": 7.4, "600 K": 11, "900 K": 11}, "doping_at_that_power_factor_per_cm3": {"300 K": 2e+20, "600 K": 3e+20, "900 K": 5e+20}, "seebeck_coefficient_at_that_power_factor_microvolt_per_K": {"300 K": 163, "600 K": 188, "900 K": 193}, "gap_of_these_bands_eV": 3.02}, "ground_state": {"method": "r²SCAN", "program": "dft", "energy_above_hull_meV_per_atom": 0, "magnetic_order": "none"}, "notes_on_the_results": {"notes": ["The bands have a gap of 3.02 eV, against a gap of 3.02 eV without spin–orbit coupling.", "Within 0.3 eV of their top, the valence bands have maxima at Γ (one valley) and at the zone-boundary point k = (0, 0, 1.5) (one valley, 0.22 eV lower). Here k is in the reciprocal axes of the conventional cell. Valleys with a barrier of under 15 meV between them count as one.", "The values without an axis are for grains of all orientations side by side. It can conduct under 5% as well along c as it does at best, so the coefficient there is of little use."]}, "run_times": {"this_property": ["r²SCAN+SOC single point with band energies, 2 runs (35 atoms, 3×3×3 k-mesh): 55 s (bands at 18 k-points) and 91 s (bands at 53 k-points) on 16 vCPUs (Intel Xeon).", "BoltzTraP2, band interpolation and Boltzmann transport (35 atoms, 25 bands, 47 irreducible k-points): 6 s on 4 vCPUs (AMD EPYC).", "BoltzTraP2, band interpolation and search for valleys (35 atoms, 25 bands, 47 irreducible k-points): 2 s on 4 vCPUs (AMD EPYC).", "Together these used 39 vCPU-minutes."]}}